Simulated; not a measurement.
{"material": "amorphous Sc₀.₆Sn₀.₄O₁.₇ on GaN", "family": "amorphous insulators on GaN and silicon carbide", "design": {"channel": "GaN", "host": "Sc", "guest": "Sn", "share": 0.4, "nitrogen": 0}, "what": "one periodic stack of amorphous Sc₀.₆Sn₀.₄O₁.₇ and GaN(0001), with two interfaces", "formula": "Ga120Sc24Sn16H18N120O77", "method": "Quenched from the melt with the learned potential PET-MAD, and partly relaxed in r²SCAN with the channel's inner planes held. The barriers use this stack's line-up, HSE06 edges for the channel, and dielectric-dependent PBE0 edges for the vibrating glass. The channel is two mirrored halves, whose backs are capped with hydrogen and face each other across a gap.", "check_against_measurements": {"summary": "Barriers for holes were compared with 18 photoemission values from three groups, mostly of simple oxides on GaN. A change of insulator within one group's values was 0.63 eV off, against 1.03 eV for predicting no change, but among the metal oxides alone it was hardly better than predicting no change. Barriers for electrons failed the same check (1.6 eV off, no better than no change), and oxynitrides, the interface's own dipole and the other properties are unchecked.", "properties": {"barrier for holes": {"bar": "missed, with an error in a change of 0.63 eV, where 0.5 was allowed and predicting no change gives 1.03", "least_change_taken_as_resolved": "0.65 eV"}}, "failed": {"barrier for electrons": "an error in a change of 1.63 eV, against a bar of 0.50 and 1.60 for predicting no change"}}, "known_limit": "Against 12 measured cases on GaN and SiC, ten of this method's conduction edges were within about 0.8 eV, as often high as low. MgO's was about 3 eV too low, and that of an oxide of Al and Ti 1.5 eV too high. So a change in the barrier for electrons between insulators was no better than predicting none.", "caveats": ["By our own rule, a cell is partly crystallised if its cations' strongest Bragg peak is over half a perfect crystal's. Glassy ones have 0.15 to 0.4 of it, and some lie between.", "The hybrid's gaps of these glasses can miss those of real films by about 2 eV either way. Silica's is 9.9 eV against a measured 8.9 (Afanas'ev and Stesmans, 2000), and MgO's barriers on GaN are 2.3 eV for holes and 0.1 for electrons, against a measured 1.2 and 2.8 (Supardan and colleagues, 2019)."], "quench_ps": 13.8, "partly_crystallised": false, "strongest_bragg_peak_of_the_cations": 0.404, "barriers_ev": {"electrons": 0.708, "holes": 0.783}, "r2scan_gap_at_one_k_point_ev": 2.388, "largest_force_left_ev_angstrom": 0.078, "structure_from_learned_potential": {"lattice_angstrom": [[9.567, 5.524, 0.0], [-9.567, 5.524, 0.0], [0.0, 0.0, 46.475]], "sites_fractional": [["Ga", 0.9972, 0.5009, 0.6029], ["Ga", 0.1635, 0.8324, 0.6036], ["Ga", 0.9985, 0.0016, 0.6048], ["Ga", 0.1646, 0.3338, 0.6045], ["Ga", 0.3284, 0.6643, 0.6039], ["Ga", 0.3314, 0.1693, 0.6042], ["Ga", 0.4963, 0.499, 0.6037], ["Ga", 0.6682, 0.8367, 0.6025], ["Ga", 0.4978, 0.001, 0.5967], ["Ga", 0.6654, 0.3379, 0.6052], ["Ga", 0.8335, 0.6664, 0.6031], ["Ga", 0.8348, 0.1671, 0.6049], ["N", 0.1642, 0.6662, 0.5893], ["N", 0.3316, 0.0023, 0.5897], ["N", 0.165, 0.1675, 0.5901], ["N", 0.3306, 0.4995, 0.5897], ["N", 0.4972, 0.8327, 0.5901], ["N", 0.499, 0.3337, 0.5899], ["N", 0.6646, 0.6666, 0.5899], ["N", 0.8337, 0.0026, 0.5893], ["N", 0.6667, 0.1693, 0.591], ["N", 0.8312, 0.499, 0.5894], ["N", 0.9983, 0.8355, 0.5901], ["N", 0.9987, 0.3345, 0.5901], ["Ga", 0.1663, 0.6665, 0.5478], ["Ga", 0.3313, 0.0005, 0.5472], ["Ga", 0.1662, 0.167, 0.5482], ["Ga", 0.3327, 0.4993, 0.548], ["Ga", 0.4996, 0.8314, 0.5472], ["Ga", 0.5001, 0.3334, 0.5482], ["Ga", 0.6663, 0.666, 0.548], ["Ga", 0.8342, 0.0008, 0.5478], ["Ga", 0.669, 0.1693, 0.5477], ["Ga", 0.8333, 0.5001, 0.5477], ["Ga", 0.9994, 0.8341, 0.5482], ["Ga", 0.0005, 0.3337, 0.5482], ["N", 0.0, 0.5, 0.5341], ["N", 0.1667, 0.8333, 0.5341], ["N", 0.0, 0.0, 0.5341], ["N", 0.1667, 0.3333, 0.5341], ["N", 0.3333, 0.6667, 0.5341], ["N", 0.3333, 0.1667, 0.5341], ["N", 0.5, 0.5, 0.5341], ["N", 0.6667, 0.8333, 0.5341], ["N", 0.5, 0.0, 0.5341], ["N", 0.6667, 0.3333, 0.5341], ["N", 0.8333, 0.6667, 0.5341], ["N", 0.8333, 0.1667, 0.5341], ["Ga", 0.0, 0.5, 0.4919], ["Ga", 0.1667, 0.8333, 0.4919], ["Ga", 0.0, 0.0, 0.4919], ["Ga", 0.1667, 0.3333, 0.4919], ["Ga", 0.3333, 0.6667, 0.4919], ["Ga", 0.3333, 0.1667, 0.4919], ["Ga", 0.5, 0.5, 0.4919], ["Ga", 0.6667, 0.8333, 0.4919], ["Ga", 0.5, 0.0, 0.4919], ["Ga", 0.6667, 0.3333, 0.4919], ["Ga", 0.8333, 0.6667, 0.4919], ["Ga", 0.8333, 0.1667, 0.4919], ["N", 0.1667, 0.6667, 0.4782], ["N", 0.3333, 1.0, 0.4782], ["N", 0.1667, 0.1667, 0.4782], ["N", 0.3333, 0.5, 0.4782], ["N", 0.5, 0.8333, 0.4782], ["N", 0.5, 0.3333, 0.4782], ["N", 0.6667, 0.6667, 0.4782], ["N", 0.8333, 1.0, 0.4782], ["N", 0.6667, 0.1667, 0.4782], ["N", 0.8333, 0.5, 0.4782], ["N", 0.0, 0.8333, 0.4782], ["N", 1.0, 0.3333, 0.4782], ["Ga", 0.1667, 0.6667, 0.4361], ["Ga", 0.3333, 1.0, 0.4361], ["Ga", 0.1667, 0.1667, 0.4361], ["Ga", 0.3333, 0.5, 0.4361], ["Ga", 0.5, 0.8333, 0.4361], ["Ga", 0.5, 0.3333, 0.4361], ["Ga", 0.6667, 0.6667, 0.4361], ["Ga", 0.8333, 1.0, 0.4361], ["Ga", 0.6667, 0.1667, 0.4361], ["Ga", 0.8333, 0.5, 0.4361], ["Ga", 0.0, 0.8333, 0.4361], ["Ga", 1.0, 0.3333, 0.4361], ["N", 0.0, 0.5, 0.4223], ["N", 0.1667, 0.8333, 0.4223], ["N", 0.0, 0.0, 0.4223], ["N", 0.1667, 0.3333, 0.4223], ["N", 0.3333, 0.6667, 0.4223], ["N", 0.3333, 0.1667, 0.4223], ["N", 0.5, 0.5, 0.4223], ["N", 0.6667, 0.8333, 0.4223], ["N", 0.5, 0.0, 0.4223], ["N", 0.6667, 0.3333, 0.4223], ["N", 0.8333, 0.6667, 0.4223], ["N", 0.8333, 0.1667, 0.4223], ["Ga", 0.0, 0.5, 0.3802], ["Ga", 0.1667, 0.8333, 0.3802], ["Ga", 0.0, 0.0, 0.3802], ["Ga", 0.1667, 0.3333, 0.3802], ["Ga", 0.3333, 0.6667, 0.3802], ["Ga", 0.3333, 0.1667, 0.3802], ["Ga", 0.5, 0.5, 0.3802], ["Ga", 0.6667, 0.8333, 0.3802], ["Ga", 0.5, 0.0, 0.3802], ["Ga", 0.6667, 0.3333, 0.3802], ["Ga", 0.8333, 0.6667, 0.3802], ["Ga", 0.8333, 0.1667, 0.3802], ["N", 0.1667, 0.6667, 0.3664], ["N", 0.3333, 1.0, 0.3664], ["N", 0.1667, 0.1667, 0.3664], ["N", 0.3333, 0.5, 0.3664], ["N", 0.5, 0.8333, 0.3664], ["N", 0.5, 0.3333, 0.3664], ["N", 0.6667, 0.6667, 0.3664], ["N", 0.8333, 1.0, 0.3664], ["N", 0.6667, 0.1667, 0.3664], ["N", 0.8333, 0.5, 0.3664], ["N", 0.0, 0.8333, 0.3664], ["N", 1.0, 0.3333, 0.3664], ["H", 0.3333, 1.0, 0.3445], ["H", 0.1667, 0.1667, 0.3445], ["H", 0.3333, 0.5, 0.3445], ["H", 0.5, 0.8333, 0.3445], ["H", 0.6667, 0.6667, 0.3445], ["H", 0.6667, 0.1667, 0.3445], ["H", 0.8333, 0.5, 0.3445], ["H", 0.0, 0.8333, 0.3445], ["H", 1.0, 0.3333, 0.3445], ["Ga", 0.0026, 0.5005, 0.999], ["Ga", 0.1702, 0.8298, 0.0011], ["Ga", 0.0035, 0.9973, 0.0013], ["Ga", 0.171, 0.3329, 0.9994], ["Ga", 0.3336, 0.6617, 0.9987], ["Ga", 0.3378, 0.1674, 0.0012], ["Ga", 0.5033, 0.497, 0.0008], ["Ga", 0.6693, 0.832, 0.0011], ["Ga", 0.5042, 0.9973, 0.0002], ["Ga", 0.671, 0.3305, 0.9986], ["Ga", 0.8344, 0.6647, 0.9995], ["Ga", 0.8359, 0.1657, 0.0008], ["N", 0.169, 0.664, 0.014], ["N", 0.3374, 0.9993, 0.0137], ["N", 0.1695, 0.1654, 0.0139], ["N", 0.3364, 0.4973, 0.0139], ["N", 0.5003, 0.8299, 0.0134], ["N", 0.5052, 0.3314, 0.014], ["N", 0.6683, 0.6649, 0.0144], ["N", 0.8374, 0.9998, 0.0142], ["N", 0.6691, 0.1647, 0.0138], ["N", 0.8341, 0.4977, 0.0132], ["N", 0.003, 0.8308, 0.0141], ["N", 0.0035, 0.3332, 0.0129], ["Ga", 0.1672, 0.666, 0.0556], ["Ga", 0.3339, 0.9998, 0.0558], ["Ga", 0.1673, 0.1671, 0.0559], ["Ga", 0.3339, 0.5, 0.0556], ["Ga", 0.4997, 0.8325, 0.0555], ["Ga", 0.5013, 0.3334, 0.0558], ["Ga", 0.6671, 0.6664, 0.0559], ["Ga", 0.834, 0.0002, 0.0561], ["Ga", 0.6667, 0.1667, 0.0558], ["Ga", 0.8333, 0.4997, 0.0553], ["Ga", 0.0002, 0.8326, 0.0559], ["Ga", 0.0008, 0.334, 0.0553], ["N", 0.0, 0.5, 0.0697], ["N", 0.1667, 0.8333, 0.0697], ["N", 0.0, 0.0, 0.0697], ["N", 0.1667, 0.3333, 0.0697], ["N", 0.3333, 0.6667, 0.0697], ["N", 0.3333, 0.1667, 0.0697], ["N", 0.5, 0.5, 0.0697], ["N", 0.6667, 0.8333, 0.0697], ["N", 0.5, 0.0, 0.0697], ["N", 0.6667, 0.3333, 0.0697], ["N", 0.8333, 0.6667, 0.0697], ["N", 0.8333, 0.1667, 0.0697], ["Ga", 0.0, 0.5, 0.1118], ["Ga", 0.1667, 0.8333, 0.1118], ["Ga", 0.0, 0.0, 0.1118], ["Ga", 0.1667, 0.3333, 0.1118], ["Ga", 0.3333, 0.6667, 0.1118], ["Ga", 0.3333, 0.1667, 0.1118], ["Ga", 0.5, 0.5, 0.1118], ["Ga", 0.6667, 0.8333, 0.1118], ["Ga", 0.5, 0.0, 0.1118], ["Ga", 0.6667, 0.3333, 0.1118], ["Ga", 0.8333, 0.6667, 0.1118], ["Ga", 0.8333, 0.1667, 0.1118], ["N", 0.1667, 0.6667, 0.1255], ["N", 0.3333, 1.0, 0.1255], ["N", 0.1667, 0.1667, 0.1255], ["N", 0.3333, 0.5, 0.1255], ["N", 0.5, 0.8333, 0.1255], ["N", 0.5, 0.3333, 0.1255], ["N", 0.6667, 0.6667, 0.1255], ["N", 0.8333, 1.0, 0.1255], ["N", 0.6667, 0.1667, 0.1255], ["N", 0.8333, 0.5, 0.1255], ["N", 0.0, 0.8333, 0.1255], ["N", 1.0, 0.3333, 0.1255], ["Ga", 0.1667, 0.6667, 0.1677], ["Ga", 0.3333, 1.0, 0.1677], ["Ga", 0.1667, 0.1667, 0.1677], ["Ga", 0.3333, 0.5, 0.1677], ["Ga", 0.5, 0.8333, 0.1677], ["Ga", 0.5, 0.3333, 0.1677], ["Ga", 0.6667, 0.6667, 0.1677], ["Ga", 0.8333, 1.0, 0.1677], ["Ga", 0.6667, 0.1667, 0.1677], ["Ga", 0.8333, 0.5, 0.1677], ["Ga", 0.0, 0.8333, 0.1677], ["Ga", 1.0, 0.3333, 0.1677], ["N", 0.0, 0.5, 0.1814], ["N", 0.1667, 0.8333, 0.1814], ["N", 0.0, 0.0, 0.1814], ["N", 0.1667, 0.3333, 0.1814], ["N", 0.3333, 0.6667, 0.1814], ["N", 0.3333, 0.1667, 0.1814], ["N", 0.5, 0.5, 0.1814], ["N", 0.6667, 0.8333, 0.1814], ["N", 0.5, 0.0, 0.1814], ["N", 0.6667, 0.3333, 0.1814], ["N", 0.8333, 0.6667, 0.1814], ["N", 0.8333, 0.1667, 0.1814], ["Ga", 0.0, 0.5, 0.2235], ["Ga", 0.1667, 0.8333, 0.2235], ["Ga", 0.0, 0.0, 0.2235], ["Ga", 0.1667, 0.3333, 0.2235], ["Ga", 0.3333, 0.6667, 0.2235], ["Ga", 0.3333, 0.1667, 0.2235], ["Ga", 0.5, 0.5, 0.2235], ["Ga", 0.6667, 0.8333, 0.2235], ["Ga", 0.5, 0.0, 0.2235], ["Ga", 0.6667, 0.3333, 0.2235], ["Ga", 0.8333, 0.6667, 0.2235], ["Ga", 0.8333, 0.1667, 0.2235], ["N", 0.1667, 0.6667, 0.2373], ["N", 0.3333, 1.0, 0.2373], ["N", 0.1667, 0.1667, 0.2373], ["N", 0.3333, 0.5, 0.2373], ["N", 0.5, 0.8333, 0.2373], ["N", 0.5, 0.3333, 0.2373], ["N", 0.6667, 0.6667, 0.2373], ["N", 0.8333, 1.0, 0.2373], ["N", 0.6667, 0.1667, 0.2373], ["N", 0.8333, 0.5, 0.2373], ["N", 0.0, 0.8333, 0.2373], ["N", 1.0, 0.3333, 0.2373], ["H", 0.3333, 1.0, 0.2593], ["H", 0.1667, 0.1667, 0.2593], ["H", 0.3333, 0.5, 0.2593], ["H", 0.5, 0.8333, 0.2593], ["H", 0.6667, 0.6667, 0.2593], ["H", 0.6667, 0.1667, 0.2593], ["H", 0.8333, 0.5, 0.2593], ["H", 0.0, 0.8333, 0.2593], ["H", 1.0, 0.3333, 0.2593], ["O", 0.989, 0.5042, 0.6437], ["O", 0.6628, 0.5119, 0.6902], ["Sc", 0.9803, 0.8538, 0.7154], ["O", 0.6339, 0.8793, 0.8419], ["Sn", 0.8441, 0.9982, 0.939], ["O", 0.1539, 0.0118, 0.696], ["O", 0.4919, 0.4725, 0.7446], ["Sc", 0.8852, 0.6575, 0.7809], ["O", 0.1595, 0.3335, 0.6448], ["O", 0.8218, 0.5068, 0.8553], ["Sn", 0.8263, 0.6536, 0.8781], ["O", 0.9984, 0.6577, 0.693], ["O", 0.5016, 0.2664, 0.8052], ["O", 0.8049, 0.8173, 0.6914], ["Sn", 0.7622, 0.0626, 0.8201], ["O", 0.3246, 0.6836, 0.7434], ["O", 0.2222, 0.0799, 0.8166], ["O", 0.1406, 0.3814, 0.7489], ["O", 0.8267, 0.8254, 0.9143], ["Sc", 0.6374, 0.6344, 0.7228], ["Sc", 0.1265, 0.6418, 0.7305], ["O", 0.3453, 0.3414, 0.9137], ["O", 0.8371, 0.6852, 0.9605], ["Sn", 0.3431, 0.0047, 0.9399], ["Sc", 0.9998, 0.201, 0.7354], ["O", 0.3432, 0.8917, 0.7939], ["Sc", 0.8189, 0.3543, 0.7721], ["O", 0.5174, 0.4901, 0.9611], ["O", 0.4932, 0.978, 0.7359], ["Sc", 0.8172, 0.999, 0.6694], ["O", 0.974, 0.6583, 0.9072], ["O", 0.3479, 0.1725, 0.9605], ["O", 0.4325, 0.669, 0.793], ["O", 0.7612, 0.4706, 0.7963], ["Sc", 0.0232, 0.9758, 0.8274], ["O", 0.0012, 0.5184, 0.9605], ["O", 0.5018, 0.3342, 0.8579], ["Sc", 0.9846, 0.3326, 0.6692], ["O", 0.8216, 0.7197, 0.7458], ["O", 0.9719, 0.548, 0.7595], ["Sn", 0.1629, 0.1579, 0.6683], ["O", 0.8198, 0.6491, 0.6425], ["O", 0.8747, 0.0974, 0.8569], ["O", 0.3122, 0.6507, 0.6431], ["Sc", 0.221, 0.9572, 0.7822], ["O", 0.6445, 0.2984, 0.7478], ["Sc", 0.3296, 0.4991, 0.7631], ["O", 0.6651, 0.3096, 0.9586], ["O", 0.0074, 0.1302, 0.9118], ["Sn", 0.5646, 0.6844, 0.8243], ["O", 0.8256, 0.2065, 0.7438], ["Sn", 0.3436, 0.2846, 0.8283], ["Sn", 0.8254, 0.5045, 0.6702], ["Sc", 0.6751, 0.3553, 0.8318], ["O", 0.3081, 0.8174, 0.6951], ["O", 0.6109, 0.7925, 0.7415], ["O", 0.4893, 0.5039, 0.6434], ["Sn", 0.6785, 0.156, 0.9322], ["O", 0.3265, 0.113, 0.7515], ["O", 0.1357, 0.4523, 0.9062], ["Sc", 0.3288, 0.5023, 0.6706], ["O", 0.5049, 0.0009, 0.9596], ["O", 0.9504, 0.9971, 0.7422], ["O", 0.3304, 0.1799, 0.6435], ["Sc", 0.0402, 0.2531, 0.8782], ["O", 0.1835, 0.9918, 0.9172], ["O", 0.6577, 0.9604, 0.7841], ["O", 0.5043, 0.1488, 0.9149], ["O", 0.8216, 0.1483, 0.9607], ["Sc", 0.1824, 0.1672, 0.933], ["O", 0.9979, 0.0203, 0.6443], ["Sc", 0.316, 0.9971, 0.7154], ["O", 0.022, 0.8365, 0.7993], ["Sn", 0.4564, 0.8409, 0.7709], ["O", 0.6677, 0.0106, 0.6935], ["O", 0.9227, 0.8536, 0.8616], ["O", 0.0085, 0.9998, 0.9605], ["O", 0.6825, 0.8463, 0.6417], ["O", 0.3211, 0.6439, 0.96], ["Sc", 0.4948, 0.8273, 0.7076], ["O", 0.8464, 0.1705, 0.6439], ["Sc", 0.4859, 0.486, 0.8804], ["O", 0.6876, 0.838, 0.9618], ["Sc", 0.7652, 0.9026, 0.8766], ["O", 0.7068, 0.0033, 0.9108], ["O", 0.1787, 0.8439, 0.9611], ["Sc", 0.4925, 0.3186, 0.6714], ["O", 0.414, 0.5057, 0.841], ["Sn", 0.9791, 0.4846, 0.9202], ["O", 0.3309, 0.3498, 0.7881], ["O", 0.3219, 0.3282, 0.6881], ["Sc", 0.6674, 0.6771, 0.6614], ["Sc", 0.5294, 0.3438, 0.9341], ["O", 0.9058, 0.027, 0.8008], ["O", 0.0012, 0.1776, 0.6914], ["Sc", 0.6543, 0.6656, 0.9378], ["Sn", 0.4716, 0.3007, 0.7646], ["O", 0.5044, 0.655, 0.6914], ["O", 0.4947, 0.169, 0.6965], ["O", 0.6584, 0.5158, 0.9085], ["O", 0.1745, 0.2439, 0.8538], ["Sn", 0.6623, 0.1703, 0.7161], ["O", 0.1545, 0.5184, 0.6894], ["O", 0.1757, 0.8346, 0.6418], ["O", 0.1423, 0.8355, 0.7402], ["O", 0.4801, 0.6215, 0.9121], ["Sn", 0.7852, 0.882, 0.7679], ["Sn", 0.3057, 0.4973, 0.9341], ["O", 0.7252, 0.7254, 0.798], ["O", 0.8244, 0.34, 0.6918], ["O", 0.7699, 0.2426, 0.8137], ["O", 0.187, 0.3258, 0.9598], ["Sn", 0.1699, 0.6864, 0.6654], ["Sc", 0.0044, 0.8146, 0.9367], ["O", 0.6581, 0.6758, 0.8645], ["O", 0.6615, 0.352, 0.6445], ["O", 0.83, 0.3035, 0.9064]]}, "structure_after_r2scan": {"lattice_angstrom": [[9.567, 5.524, 0.0], [-9.567, 5.524, 0.0], [0.0, 0.0, 46.475]], "sites_fractional": [["Ga", 0.9963, 0.5015, 0.6031], ["Ga", 0.1631, 0.833, 0.6037], ["Ga", 0.998, 0.0026, 0.605], ["Ga", 0.1638, 0.3343, 0.6047], ["Ga", 0.3276, 0.665, 0.604], ["Ga", 0.3304, 0.1696, 0.6044], ["Ga", 0.4955, 0.4996, 0.6039], ["Ga", 0.668, 0.8376, 0.6026], ["Ga", 0.4974, 0.0015, 0.5973], ["Ga", 0.6645, 0.3382, 0.6053], ["Ga", 0.8327, 0.6668, 0.6035], ["Ga", 0.8341, 0.1677, 0.6049], ["N", 0.1634, 0.6666, 0.5893], ["N", 0.331, 0.0028, 0.5899], ["N", 0.1643, 0.1683, 0.5901], ["N", 0.33, 0.5002, 0.5899], ["N", 0.4966, 0.8331, 0.5901], ["N", 0.4979, 0.3341, 0.5901], ["N", 0.6642, 0.6673, 0.59], ["N", 0.8334, 0.0034, 0.5894], ["N", 0.6661, 0.1699, 0.591], ["N", 0.8305, 0.4996, 0.5895], ["N", 0.9976, 0.8361, 0.5903], ["N", 0.9983, 0.3354, 0.5903], ["Ga", 0.166, 0.6663, 0.5479], ["Ga", 0.3313, 0.0006, 0.5474], ["Ga", 0.166, 0.167, 0.5484], ["Ga", 0.3326, 0.4993, 0.5482], ["Ga", 0.4994, 0.8316, 0.5473], ["Ga", 0.4999, 0.3336, 0.5483], ["Ga", 0.6664, 0.6661, 0.5481], ["Ga", 0.8344, 0.0009, 0.548], ["Ga", 0.6688, 0.1693, 0.5479], ["Ga", 0.8331, 0.5001, 0.5479], ["Ga", 0.9992, 0.834, 0.5483], ["Ga", 0.0005, 0.3339, 0.5483], ["N", 0.0, 0.5, 0.5341], ["N", 0.1667, 0.8333, 0.5341], ["N", 0.0, 0.0, 0.5341], ["N", 0.1667, 0.3333, 0.5341], ["N", 0.3333, 0.6667, 0.5341], ["N", 0.3333, 0.1667, 0.5341], ["N", 0.5, 0.5, 0.5341], ["N", 0.6667, 0.8333, 0.5341], ["N", 0.5, 0.0, 0.5341], ["N", 0.6667, 0.3333, 0.5341], ["N", 0.8333, 0.6667, 0.5341], ["N", 0.8333, 0.1667, 0.5341], ["Ga", 0.0, 0.5, 0.4919], ["Ga", 0.1667, 0.8333, 0.4919], ["Ga", 0.0, 0.0, 0.4919], ["Ga", 0.1667, 0.3333, 0.4919], ["Ga", 0.3333, 0.6667, 0.4919], ["Ga", 0.3333, 0.1667, 0.4919], ["Ga", 0.5, 0.5, 0.4919], ["Ga", 0.6667, 0.8333, 0.4919], ["Ga", 0.5, 0.0, 0.4919], ["Ga", 0.6667, 0.3333, 0.4919], ["Ga", 0.8333, 0.6667, 0.4919], ["Ga", 0.8333, 0.1667, 0.4919], ["N", 0.1667, 0.6667, 0.4782], ["N", 0.3333, 1.0, 0.4782], ["N", 0.1667, 0.1667, 0.4782], ["N", 0.3333, 0.5, 0.4782], ["N", 0.5, 0.8333, 0.4782], ["N", 0.5, 0.3333, 0.4782], ["N", 0.6667, 0.6667, 0.4782], ["N", 0.8333, 1.0, 0.4782], ["N", 0.6667, 0.1667, 0.4782], ["N", 0.8333, 0.5, 0.4782], ["N", 0.0, 0.8333, 0.4782], ["N", 1.0, 0.3333, 0.4782], ["Ga", 0.1667, 0.6667, 0.4361], ["Ga", 0.3333, 1.0, 0.4361], ["Ga", 0.1667, 0.1667, 0.4361], ["Ga", 0.3333, 0.5, 0.4361], ["Ga", 0.5, 0.8333, 0.4361], ["Ga", 0.5, 0.3333, 0.4361], ["Ga", 0.6667, 0.6667, 0.4361], ["Ga", 0.8333, 1.0, 0.4361], ["Ga", 0.6667, 0.1667, 0.4361], ["Ga", 0.8333, 0.5, 0.4361], ["Ga", 0.0, 0.8333, 0.4361], ["Ga", 1.0, 0.3333, 0.4361], ["N", 0.0, 0.5, 0.4223], ["N", 0.1667, 0.8333, 0.4223], ["N", 0.0, 0.0, 0.4223], ["N", 0.1667, 0.3333, 0.4223], ["N", 0.3333, 0.6667, 0.4223], ["N", 0.3333, 0.1667, 0.4223], ["N", 0.5, 0.5, 0.4223], ["N", 0.6667, 0.8333, 0.4223], ["N", 0.5, 0.0, 0.4223], ["N", 0.6667, 0.3333, 0.4223], ["N", 0.8333, 0.6667, 0.4223], ["N", 0.8333, 0.1667, 0.4223], ["Ga", 0.0, 0.5, 0.3802], ["Ga", 0.1667, 0.8333, 0.3802], ["Ga", 0.0, 0.0, 0.3802], ["Ga", 0.1667, 0.3333, 0.3802], ["Ga", 0.3333, 0.6667, 0.3802], ["Ga", 0.3333, 0.1667, 0.3802], ["Ga", 0.5, 0.5, 0.3802], ["Ga", 0.6667, 0.8333, 0.3802], ["Ga", 0.5, 0.0, 0.3802], ["Ga", 0.6667, 0.3333, 0.3802], ["Ga", 0.8333, 0.6667, 0.3802], ["Ga", 0.8333, 0.1667, 0.3802], ["N", 0.1667, 0.6667, 0.3664], ["N", 0.3333, 1.0, 0.3664], ["N", 0.1667, 0.1667, 0.3664], ["N", 0.3333, 0.5, 0.3664], ["N", 0.5, 0.8333, 0.3664], ["N", 0.5, 0.3333, 0.3664], ["N", 0.6667, 0.6667, 0.3664], ["N", 0.8333, 1.0, 0.3664], ["N", 0.6667, 0.1667, 0.3664], ["N", 0.8333, 0.5, 0.3664], ["N", 0.0, 0.8333, 0.3664], ["N", 1.0, 0.3333, 0.3664], ["H", 0.3333, 1.0, 0.3445], ["H", 0.1667, 0.1667, 0.3445], ["H", 0.3333, 0.5, 0.3445], ["H", 0.5, 0.8333, 0.3445], ["H", 0.6667, 0.6667, 0.3445], ["H", 0.6667, 0.1667, 0.3445], ["H", 0.8333, 0.5, 0.3445], ["H", 0.0, 0.8333, 0.3445], ["H", 1.0, 0.3333, 0.3445], ["Ga", 0.0015, 0.5009, 0.9991], ["Ga", 0.1695, 0.8304, 0.0009], ["Ga", 0.0027, 0.998, 0.0012], ["Ga", 0.1702, 0.3335, 0.9995], ["Ga", 0.3328, 0.6618, 0.9989], ["Ga", 0.337, 0.1677, 0.001], ["Ga", 0.5029, 0.4976, 0.0009], ["Ga", 0.6685, 0.8329, 0.0012], ["Ga", 0.5028, 0.9976, 0.0002], ["Ga", 0.6699, 0.3309, 0.9986], ["Ga", 0.8336, 0.6655, 0.9995], ["Ga", 0.835, 0.1664, 0.0009], ["N", 0.1685, 0.6647, 0.014], ["N", 0.3366, 0.9998, 0.0137], ["N", 0.1691, 0.1661, 0.0137], ["N", 0.3359, 0.4975, 0.014], ["N", 0.4997, 0.8306, 0.0135], ["N", 0.5045, 0.3315, 0.0139], ["N", 0.6679, 0.6659, 0.0143], ["N", 0.837, 0.0007, 0.0142], ["N", 0.6682, 0.165, 0.0138], ["N", 0.8333, 0.4983, 0.0132], ["N", 0.0025, 0.8316, 0.014], ["N", 0.0027, 0.3337, 0.0129], ["Ga", 0.167, 0.6661, 0.0557], ["Ga", 0.3338, 1.0, 0.0558], ["Ga", 0.1671, 0.1671, 0.0558], ["Ga", 0.3337, 0.4999, 0.0557], ["Ga", 0.4994, 0.8326, 0.0556], ["Ga", 0.5012, 0.3334, 0.0558], ["Ga", 0.667, 0.6665, 0.0559], ["Ga", 0.8338, 0.0002, 0.0561], ["Ga", 0.6666, 0.1668, 0.0558], ["Ga", 0.8332, 0.4997, 0.0552], ["Ga", 0.0, 0.8327, 0.0559], ["Ga", 0.0008, 0.3339, 0.0554], ["N", 0.0, 0.5, 0.0697], ["N", 0.1667, 0.8333, 0.0697], ["N", 0.0, 0.0, 0.0697], ["N", 0.1667, 0.3333, 0.0697], ["N", 0.3333, 0.6667, 0.0697], ["N", 0.3333, 0.1667, 0.0697], ["N", 0.5, 0.5, 0.0697], ["N", 0.6667, 0.8333, 0.0697], ["N", 0.5, 0.0, 0.0697], ["N", 0.6667, 0.3333, 0.0697], ["N", 0.8333, 0.6667, 0.0697], ["N", 0.8333, 0.1667, 0.0697], ["Ga", 0.0, 0.5, 0.1118], ["Ga", 0.1667, 0.8333, 0.1118], ["Ga", 0.0, 0.0, 0.1118], ["Ga", 0.1667, 0.3333, 0.1118], ["Ga", 0.3333, 0.6667, 0.1118], ["Ga", 0.3333, 0.1667, 0.1118], ["Ga", 0.5, 0.5, 0.1118], ["Ga", 0.6667, 0.8333, 0.1118], ["Ga", 0.5, 0.0, 0.1118], ["Ga", 0.6667, 0.3333, 0.1118], ["Ga", 0.8333, 0.6667, 0.1118], ["Ga", 0.8333, 0.1667, 0.1118], ["N", 0.1667, 0.6667, 0.1255], ["N", 0.3333, 1.0, 0.1255], ["N", 0.1667, 0.1667, 0.1255], ["N", 0.3333, 0.5, 0.1255], ["N", 0.5, 0.8333, 0.1255], ["N", 0.5, 0.3333, 0.1255], ["N", 0.6667, 0.6667, 0.1255], ["N", 0.8333, 1.0, 0.1255], ["N", 0.6667, 0.1667, 0.1255], ["N", 0.8333, 0.5, 0.1255], ["N", 0.0, 0.8333, 0.1255], ["N", 1.0, 0.3333, 0.1255], ["Ga", 0.1667, 0.6667, 0.1677], ["Ga", 0.3333, 1.0, 0.1677], ["Ga", 0.1667, 0.1667, 0.1677], ["Ga", 0.3333, 0.5, 0.1677], ["Ga", 0.5, 0.8333, 0.1677], ["Ga", 0.5, 0.3333, 0.1677], ["Ga", 0.6667, 0.6667, 0.1677], ["Ga", 0.8333, 1.0, 0.1677], ["Ga", 0.6667, 0.1667, 0.1677], ["Ga", 0.8333, 0.5, 0.1677], ["Ga", 0.0, 0.8333, 0.1677], ["Ga", 1.0, 0.3333, 0.1677], ["N", 0.0, 0.5, 0.1814], ["N", 0.1667, 0.8333, 0.1814], ["N", 0.0, 0.0, 0.1814], ["N", 0.1667, 0.3333, 0.1814], ["N", 0.3333, 0.6667, 0.1814], ["N", 0.3333, 0.1667, 0.1814], ["N", 0.5, 0.5, 0.1814], ["N", 0.6667, 0.8333, 0.1814], ["N", 0.5, 0.0, 0.1814], ["N", 0.6667, 0.3333, 0.1814], ["N", 0.8333, 0.6667, 0.1814], ["N", 0.8333, 0.1667, 0.1814], ["Ga", 0.0, 0.5, 0.2235], ["Ga", 0.1667, 0.8333, 0.2235], ["Ga", 0.0, 0.0, 0.2235], ["Ga", 0.1667, 0.3333, 0.2235], ["Ga", 0.3333, 0.6667, 0.2235], ["Ga", 0.3333, 0.1667, 0.2235], ["Ga", 0.5, 0.5, 0.2235], ["Ga", 0.6667, 0.8333, 0.2235], ["Ga", 0.5, 0.0, 0.2235], ["Ga", 0.6667, 0.3333, 0.2235], ["Ga", 0.8333, 0.6667, 0.2235], ["Ga", 0.8333, 0.1667, 0.2235], ["N", 0.1667, 0.6667, 0.2373], ["N", 0.3333, 1.0, 0.2373], ["N", 0.1667, 0.1667, 0.2373], ["N", 0.3333, 0.5, 0.2373], ["N", 0.5, 0.8333, 0.2373], ["N", 0.5, 0.3333, 0.2373], ["N", 0.6667, 0.6667, 0.2373], ["N", 0.8333, 1.0, 0.2373], ["N", 0.6667, 0.1667, 0.2373], ["N", 0.8333, 0.5, 0.2373], ["N", 0.0, 0.8333, 0.2373], ["N", 1.0, 0.3333, 0.2373], ["H", 0.3333, 1.0, 0.2593], ["H", 0.1667, 0.1667, 0.2593], ["H", 0.3333, 0.5, 0.2593], ["H", 0.5, 0.8333, 0.2593], ["H", 0.6667, 0.6667, 0.2593], ["H", 0.6667, 0.1667, 0.2593], ["H", 0.8333, 0.5, 0.2593], ["H", 0.0, 0.8333, 0.2593], ["H", 1.0, 0.3333, 0.2593], ["O", 0.9863, 0.5059, 0.6438], ["O", 0.6598, 0.5139, 0.6902], ["Sc", 0.9767, 0.8552, 0.7154], ["O", 0.6342, 0.8855, 0.8418], ["Sn", 0.8416, 0.9999, 0.9391], ["O", 0.1503, 0.0148, 0.6963], ["O", 0.4885, 0.4742, 0.7449], ["Sc", 0.8818, 0.6574, 0.7807], ["O", 0.1573, 0.3349, 0.6448], ["O", 0.8148, 0.5134, 0.8543], ["Sn", 0.8205, 0.6569, 0.8783], ["O", 0.9954, 0.659, 0.6932], ["O", 0.4945, 0.2604, 0.8055], ["O", 0.8019, 0.8195, 0.6915], ["Sn", 0.7623, 0.0676, 0.8197], ["O", 0.322, 0.6855, 0.7436], ["O", 0.2144, 0.0826, 0.8171], ["O", 0.137, 0.3808, 0.7502], ["O", 0.8236, 0.8269, 0.9145], ["Sc", 0.6338, 0.6354, 0.7229], ["Sc", 0.1254, 0.648, 0.7307], ["O", 0.343, 0.3429, 0.9141], ["O", 0.8355, 0.6863, 0.9606], ["Sn", 0.3406, 0.0052, 0.9395], ["Sc", 0.9969, 0.2022, 0.7357], ["O", 0.3395, 0.893, 0.7937], ["Sc", 0.8162, 0.3561, 0.7718], ["O", 0.5185, 0.4908, 0.9613], ["O", 0.4893, 0.9795, 0.736], ["Sc", 0.814, 0.0013, 0.6696], ["O", 0.9693, 0.6587, 0.9072], ["O", 0.3451, 0.172, 0.9604], ["O", 0.4326, 0.6743, 0.7933], ["O", 0.7511, 0.4694, 0.7952], ["Sc", 0.0155, 0.9696, 0.8266], ["O", 0.004, 0.5178, 0.9606], ["O", 0.4987, 0.3369, 0.8579], ["Sc", 0.9819, 0.3344, 0.6693], ["O", 0.8182, 0.722, 0.7458], ["O", 0.9685, 0.5509, 0.7594], ["Sn", 0.1601, 0.1601, 0.6685], ["O", 0.8171, 0.6499, 0.6427], ["O", 0.8737, 0.1023, 0.8568], ["O", 0.3095, 0.6519, 0.6431], ["Sc", 0.2193, 0.9615, 0.7823], ["O", 0.6394, 0.2975, 0.7478], ["Sc", 0.3262, 0.5013, 0.7637], ["O", 0.6634, 0.3107, 0.9586], ["O", 0.0042, 0.1311, 0.9118], ["Sn", 0.564, 0.6899, 0.8246], ["O", 0.8226, 0.209, 0.7434], ["Sn", 0.3399, 0.2862, 0.8286], ["Sn", 0.8224, 0.5057, 0.6705], ["Sc", 0.6701, 0.357, 0.8312], ["O", 0.3024, 0.8169, 0.6957], ["O", 0.6077, 0.7943, 0.7417], ["O", 0.4873, 0.5057, 0.6435], ["Sn", 0.6752, 0.1567, 0.9324], ["O", 0.3234, 0.1172, 0.7516], ["O", 0.1308, 0.455, 0.9063], ["Sc", 0.3263, 0.5043, 0.6706], ["O", 0.5023, 0.0029, 0.9596], ["O", 0.9449, 0.998, 0.7422], ["O", 0.327, 0.1818, 0.6436], ["Sc", 0.0385, 0.2576, 0.8785], ["O", 0.1811, 0.9929, 0.917], ["O", 0.6557, 0.9642, 0.7841], ["O", 0.5019, 0.1503, 0.9149], ["O", 0.8185, 0.1488, 0.9607], ["Sc", 0.1796, 0.1676, 0.9328], ["O", 0.9964, 0.0231, 0.6443], ["Sc", 0.3132, 0.0001, 0.7157], ["O", 0.0207, 0.8365, 0.7987], ["Sn", 0.4546, 0.8442, 0.771], ["O", 0.6631, 0.0115, 0.6935], ["O", 0.9187, 0.8557, 0.8619], ["O", 0.0062, 0.0016, 0.9605], ["O", 0.6813, 0.8483, 0.6417], ["O", 0.3245, 0.6459, 0.9603], ["Sc", 0.4906, 0.8275, 0.708], ["O", 0.8442, 0.1725, 0.6439], ["Sc", 0.4804, 0.4873, 0.8802], ["O", 0.6861, 0.8397, 0.9619], ["Sc", 0.7638, 0.9078, 0.8766], ["O", 0.7039, 0.0054, 0.911], ["O", 0.1763, 0.8463, 0.9611], ["Sc", 0.4899, 0.3204, 0.6714], ["O", 0.4149, 0.512, 0.8409], ["Sn", 0.9739, 0.4863, 0.9204], ["O", 0.3328, 0.3552, 0.7889], ["O", 0.3192, 0.3299, 0.6882], ["Sc", 0.6649, 0.6793, 0.6616], ["Sc", 0.5263, 0.3452, 0.934], ["O", 0.9043, 0.0304, 0.8004], ["O", 0.9977, 0.1793, 0.6915], ["Sc", 0.6497, 0.6667, 0.9379], ["Sn", 0.4704, 0.3037, 0.7652], ["O", 0.5023, 0.6568, 0.6916], ["O", 0.4914, 0.1693, 0.6962], ["O", 0.6549, 0.5188, 0.9085], ["O", 0.1806, 0.2599, 0.8556], ["Sn", 0.6584, 0.1713, 0.7162], ["O", 0.1525, 0.5192, 0.6894], ["O", 0.1738, 0.8347, 0.6419], ["O", 0.1406, 0.8398, 0.7404], ["O", 0.474, 0.6212, 0.9125], ["Sn", 0.781, 0.8836, 0.7679], ["Sn", 0.2993, 0.4976, 0.9341], ["O", 0.7257, 0.7315, 0.7987], ["O", 0.8199, 0.3407, 0.6916], ["O", 0.7688, 0.2467, 0.8134], ["O", 0.1852, 0.327, 0.9599], ["Sn", 0.1668, 0.6869, 0.6657], ["Sc", 0.0015, 0.8165, 0.9367], ["O", 0.6538, 0.6813, 0.8652], ["O", 0.6592, 0.3546, 0.6445], ["O", 0.8265, 0.3049, 0.9068]]}, "definitions": "The barrier for holes is the channel's valence edge less the insulator's, and that for electrons is the insulator's conduction edge less the channel's. By our own rule, the glass's valence edge passes over one filled level for every 20 anions, which in oxides usually puts it 0.2 to 0.7 eV under the highest, and with nitrogen can put it further. Its conduction edge passes over up to as many empty levels that are spread over fewer than ten atoms.", "run_times": ["r²SCAN and HSE06 on the channel's crystal (4 atoms): 11 s on 16 vCPUs (Intel Xeon).", "melt, quench and vibrations of the glass with PET-MAD, 6 runs (108 atoms): 2,103 to 2,204 s each on 4 vCPUs (AMD EPYC).", "r²SCAN relaxation of the glass in the DFT code, 6 runs (108 atoms): 97 to 537 s each on 16 vCPUs (AMD EPYC).", "levels of the glass in the DFT code, once with HSE06 and twice with dielectric-dependent PBE0, 6 runs (108 atoms): 332 to 601 s each on 16 vCPUs (AMD EPYC, Intel Xeon).", "melt and quench of the insulator on the channel with PET-MAD, 10 runs (285 atoms): 939 to 1,798 s each on 16 vCPUs (AMD EPYC, Intel Xeon).", "r²SCAN relaxation of the stack in the DFT code, 10 runs (375 atoms): 354 to 692 s each on 16 vCPUs (AMD EPYC, Intel Xeon)."]}